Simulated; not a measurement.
{"formula": "Mn2Se3", "space_group": "C2/m", "property": "orbital make-up of the electronic states", "method": {"name": "r²SCAN, with Löwdin's projections of the states", "program": "our DFT code", "known_error": "In our tests on 61 crystals, our DFT code and VASP agreed within 0.05 eV on a centre and 1 point on a share nine times in ten, but another choice of orbitals often changes a share by 10 to 60% of itself, and typically moves a centre by 0.1 eV, or by 0.3 for an early metal's d and 0.7 for a metal's p."}, "notes": ["Our DFT code projects the states on free atoms' orbitals, made orthogonal by Löwdin's method, and our own script averages over energy, so counts and shares are approximate.", "A shell's centre is the mean energy of the middle 80% of its filled states, over all its element's atoms, and its marks are the means around their 10% and 90% points. Its count includes its share of the bonds, so a formally empty shell has one too.", "Energies are from the Fermi level, and states are counted down to −12 eV, or −17 for Se 4p. A shell may have gaps between its marks, so its centre is a mean and needn't be a level. Weight in a distant band can pull a mark far out, and the centre too.", "Densities of states are of both spins, and are converged to about 5%, except beside narrow peaks and in dips. Those at the Fermi level are averaged over about 0.1 eV, so beside a steep edge they take in its tail.", "The rest of the states lies in shells that aren't named, such as most elements' outer s, or in no orbital, as between the atoms. Most metals' empty p shells aren't projected on, so their neighbours' counts and shares take in part of that weight.", "These states are calculated without spin–orbit coupling, which would split Se 4p.", "The remaining notes are on the crystal's structure and ground state.", "Without a U, r²SCAN can turn an insulating sulfide or selenide with moments into a metal, as r²SCAN did GaV₄S₈ in our tests, though most such metals had no gap in HSE06 either.", "r²SCAN can give a metal moments that are too large, or that the real one lacks, and can choose the wrong order.", "r²SCAN's large moments on Mn made several metals' volumes over 5% too large in our tests."], "structure": {"cell": {"a": 6.409, "b": 11.076, "c": 6.491, "beta": 110.16}, "sites": [["Mn", "2a", 0, 0, 0], ["Mn", "2d", 0, 0.5, 0.5], ["Mn", "4g", 0, 0.3404, 0], ["Se", "4i", 0.2589, 0, 0.7425], ["Se", "8j", 0.2502, 0.3384, 0.7721]], "relaxed_in": "r²SCAN", "starting_structure": "a calculated one from the Alexandria database"}, "values": {"filled_shells": {"Mn 3d": {"electrons_per_atom": 5.3, "centre_eV": -3.69, "lower_mark_eV": -5.0, "upper_mark_eV": -2.1}, "Se 4p": {"electrons_per_atom": 4.7, "centre_eV": -3.24, "lower_mark_eV": -5.3, "upper_mark_eV": -1.1}}, "states_at_the_fermi_level_per_eV_per_atom": 0.26, "mean_states_per_eV_per_atom_in_ranges_from_the_fermi_level": {"−1.5 to 0 eV": 0.35, "−0.3 to 0 eV": 0.24, "0 to 0.3 eV": 0.29, "0 to 1.5 eV": 0.47}, "shares_at_the_fermi_level_percent": {"Se 4p": 69, "Mn 3d": 26, "the rest": 5}, "states_at_the_fermi_level_per_eV_per_atom_of_its_element": {"Mn 3d": 0.17, "Se 4p": 0.3}}, "ground_state": {"method": "r²SCAN", "program": "our DFT code", "energy_above_hull_meV_per_atom": 6, "magnetic_order": "ferromagnetic"}, "notes_on_the_results": {"notes": ["Within 1.5 eV of the Fermi level the density of states, per eV and atom and averaged over about 0.1 eV, is highest (0.81) at the upper end of that range. Within 1.5 eV of the Fermi level it is lowest (0.24) at −0.15 eV."]}, "run_times": {"this_property": ["Our DFT code, r²SCAN single point with density of states (10 atoms, 294 k-points, 1,859-point k-mesh for the density of states, spin-polarised): 2.2 min on 16 vCPUs (AMD EPYC)."]}}